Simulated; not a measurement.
{"formula": "PdHfF6", "space_group": "R-3", "property": "magnetic ordering temperature, exchange couplings and magnons", "method": {"name": "r²SCAN fit to collinear orders' energies, with a classical Monte Carlo", "program": "The DFT code and UppASD 6.0.2", "known_error": "On insulators in our tests, it came within a quarter of the measured ordering temperature for 8 of 17, and was mostly too high."}, "notes": ["The couplings are from the energies of collinear orders, with the relaxed crystal held. 14 runs were made, in cells of up to 32 atoms. The k-meshes have 24 to 49 points.", "The magnons are from linear spin-wave theory without anisotropy.", "The Curie–Weiss temperature is much rougher than an ordering temperature, and can have the wrong sign where couplings compete.", "A coupling's neighbours are the number of such pairs that an atom of its first site has, on average.", "With the same couplings, quantum spins S would have mean-field and Curie–Weiss temperatures (S + 1)/S times as large as these classical ones.", "The values leave out spin–orbit coupling.", "The remaining notes are on the crystal's structure and ground state.", "r²SCAN can choose the wrong magnetic order, or give one to a crystal that really has none."], "caution": "The crystal's structure or ground state is in some doubt; see the notes after the results.", "values": {"neel_temperature_K": 16, "mean_field_temperature_K": 21, "curie_weiss_temperature_K": -22, "model_keeps_the_order": true, "magnon_bandwidth_meV": 5.8, "fastest_magnon_speed_km_per_s": 4.0, "mean_spins_with_what_they_induce_μB": {"Pd": 2.0}, "chief_couplings": [{"pair": "Pd–Pd", "distance_Å": 5.35, "neighbours": 6, "spins": "67% opposed", "J_meV": -0.09}, {"pair": "Pd–Pd", "distance_Å": 5.79, "neighbours": 6, "spins": "33% opposed", "J_meV": 0.03}, {"pair": "Pd–Pd", "distance_Å": 7.88, "neighbours": 6, "spins": "opposed", "J_meV": -0.87}]}, "structure": {"cell": {"a": 5.351, "c": 14.697}, "sites": [["Pd", "3a", 0, 0, 0], ["Hf", "3b", 0, 0, 0.5], ["F", "18f", 0.0135, 0.3792, 0.2458]], "relaxed_in": "r²SCAN", "starting_structure": "a calculated one, made by putting other elements into a structure from the Materials Project or the Crystallography Open Database and relaxing it with the learned potential PET-OMat"}, "ground_state": {"method": "r²SCAN", "program": "dft", "energy_above_hull_meV_per_atom": 36, "magnetic_order": "antiferromagnetic"}, "notes_on_the_results": {"notes": ["They are fitted to E = −Σ J e·e over pairs of unit vectors, so a positive J favours parallel spins. There are 4 couplings, out to 9.3 Å, which take in those of longer bonds. Of the couplings, 1 is too small to tell from none, and taken as none. The fit misses the energies by 0.00 meV per spin, where those energies span 5.6 meV per spin.", "All of one atom's couplings add up to: Pd +5.49 meV. In such a sum each counts as positive where it favours this order. In the model, parallel spins lie 5.6 meV per spin above this order, with the structure held.", "In the model this order is stable against every small turn, so no spiral, canting or other order lies lower.", "The remaining notes are on the crystal's structure and ground state.", "Without a U, the gap in r²SCAN of a compound with moments on an open d shell can be several times too narrow."]}, "run_times": {"this_property": ["r²SCAN single point, 10 runs (spin-polarised): from 9 s (16 atoms, 48 k-points) to 23 s (32 atoms, 24 k-points) on 16 vCPUs (AMD EPYC), summing to 2.7 min.", "r²SCAN single point, 4 runs (16 atoms, spin-polarised): from 12 s (49 k-points) to 21 s (36 k-points) on 4 vCPUs (AMD EPYC), summing to 64 s.", "UppASD, classical Heisenberg Monte Carlo temperature scan with the model's ground state and spin waves (2 spins and 18 couplings per cell, supercells of some thousands of spins): 22 s on 16 vCPUs (AMD EPYC).", "Together these used 53 vCPU-minutes."]}}